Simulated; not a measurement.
{"formula": "Th4Cm3O14", "space_group": "C2/m", "property": "refractive index and optical absorption", "method": {"name": "r²SCAN by independent particles, moved to HSE06's gap, without excitons, local fields, phonons or spin–orbit coupling", "program": "dft", "known_error": "We have no test on magnets, and in our tests on 54 other crystals with direct gaps over 1.2 eV, it missed the refractive index measured below the gap by 3% on average."}, "notes": ["The onsets share the error of HSE06's gap. In our tests on four magnetic dioxides of actinides, HSE06 missed the measured gap by 0.3 eV on average.", "The remaining notes are on the crystal's structure and ground state.", "Nearly all the compounds of Cm from which the hull is built are copies of like elements' compounds, so a missing competing phase is likelier than usual.", "A partly filled 5f shell has several states in r²SCAN, and a calculation can end in one that is up to 0.1 eV per atom above the lowest, with another gap and another ranking of the magnetic orders.", "The ground state's moments on curium are the spins alone, without the orbital moments that spin–orbit coupling brings. The real moments on curium, and their order, may be quite different, or they may vanish.", "r²SCAN puts the filled 5f levels of curium too high and the empty ones too low, so the real gap may be much wider than r²SCAN's, as it was by 1.5 to 2 eV in our tests of three dioxides.", "r²SCAN can choose the wrong magnetic order, or give one to a crystal that really has none."], "caution": "Some of these results are doubtful; see the notes after them.", "structure": {"cell": {"a": 12.33, "b": 5.522, "c": 8.734, "beta": 98.12}, "sites": [["Th", "4i", 0.1414, 0, 0.4279], ["Th", "4i", 0.2864, 0, 0.8586], ["Cm", "2a", 0, 0, 0], ["Cm", "4i", 0.429, 0, 0.2849], ["O", "4h", 0, 0.2564, 0.5], ["O", "8j", 0.0686, 0.2498, 0.2127], ["O", "8j", 0.1407, 0.2493, 0.928], ["O", "8j", 0.2129, 0.2531, 0.6445]], "relaxed_in": "r²SCAN", "starting_structure": "a guess, made by putting other elements into another crystal's structure, with its cell estimated from like compounds, by learned potentials and a fit to DFT's volumes"}, "values": {"refractive_index_at_long_wavelengths": 2.37, "electronic_permittivity": 5.61, "refractive_index_at_589_nm": 2.49, "refractive_index_at_589_nm_by_polarisation": {"along a": 2.42, "perpendicular to the ab plane": 2.48, "along b": 2.57}, "birefringence_at_long_wavelengths": 0.027, "birefringence_at_589_nm": 0.154, "abbe_number": null, "onset_of_direct_absorption_at_1_per_μm_eV": 1.49, "onset_above_band_gap_eV": 0.12, "onset_of_direct_absorption_at_10_per_μm_eV": 2.83, "direct_absorption_at_589_nm_per_μm": 7.0, "efficiency_of_an_ideal_solar_cell_0.5_μm_thick_by_direct_absorption_percent": 29.1}, "ground_state": {"method": "r²SCAN", "program": "dft", "energy_above_hull_meV_per_atom": 21, "magnetic_order": "antiferromagnetic"}, "notes_on_the_results": {"notes": ["Every transition is moved up by 0.91 eV, which makes the least direct gap 1.43 eV, as in HSE06. The band gap in HSE06 is 1.37 eV, and without phonons nothing is absorbed between the two.", "The transition across r²SCAN's least direct gap is forbidden or nearly so: its Kane energy 2|p|²/m is under 0.01 eV. No transition at that point up to 3.0 eV higher has a mean Kane energy of 1 eV.", "The polarisations' onsets lie close together: their spread, from where one reaches 1 per μm to where all do, is 0.06 eV.", "Up to 8 eV, the mean ε₂, smoothed by 0.1 eV, has peaks of 1.6 at 2.1 eV, 2.6 at 3.5 eV and 2.9 at 4.7 eV.", "Light of 589 nm lies above the direct gap, so the index there is the real part of a complex one, which we haven't tested and which can change fast with the wavelength. The mean index doesn't rise from 656 nm to 486, where it is 2.54 and 2.40, so it has no Abbe number.", "Sunlight (AM1.5G) offers 34.0 mA/cm² above the band gap of 1.37 eV, of which a film 500 nm thick on a mirror, with no reflection at its front, absorbs 29.6 by direct transitions. With only the radiative loss of a perfect absorber with that gap, a film's efficiency would be 29.1%. That is as uncertain as the absorption near the edge.", "The shift exceeds the gap that it corrects, so the strength of the absorption near the edge is uncertain. Where that absorption is strong, the index is uncertain too, even at long wavelengths. In a magnet one shift for all transitions is crude, and those within an ion's own shell, which colour many such crystals, are missing. If p, d or f levels of Cm form a band edge, spin–orbit coupling mixes them, which can brighten a weak or forbidden transition, though not one that parity forbids. r²SCAN misplaces the f levels of Cm, so the transitions from or to them are unreliable.", "The remaining notes are on the crystal's structure and ground state.", "The ground state's band edges weren't searched for again with spin–orbit coupling, so its gap with that may be too wide."]}, "run_times": {"this_property": ["HSE06 single point with band energies, 2 runs (42 atoms, 15 k-points, bands at 9 k-points, spin-polarised): 19 to 25 min each on 32 vCPUs (Intel Xeon).", "PBEsol+U single point, 2 runs (42 atoms, 9 k-points, spin-polarised): 45 to 75 s each on 4 vCPUs (Intel Xeon).", "PBEsol+U search for the lowest filling of the orbitals (42 atoms, 9 k-points, spin-polarised, light settings): 57 s on 4 vCPUs (Intel Xeon).", "r²SCAN single point with independent-particle optics, 2 runs (42 atoms, 160 k-points, spin-polarised): 4.2 min (1 k-point for the optics, 222 empty bands) and 81 min (294 empty bands, k·p interpolation between the k-points) on 16 vCPUs.", "Together these used 46 vCPU-hours."]}}